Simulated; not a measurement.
{"formula": "C10H10F2O6", "space_group": "P-1", "property": "orbital make-up of the electronic states", "method": {"name": "r²SCAN+rVV10, with Löwdin's projections of the states", "program": "our DFT code", "known_error": "In our tests on 61 crystals, our DFT code and VASP agreed within 0.05 eV on a centre and 1 point on a share nine times in ten, but another choice of orbitals often changes a share by 10 to 60% of itself, and typically moves a centre by 0.1 eV, or by 0.3 for an early metal's d and 0.7 for a metal's p."}, "notes": ["Our DFT code projects the states on free atoms' orbitals, made orthogonal by Löwdin's method, and our own script averages over energy, so counts and shares are approximate.", "A shell's centre is the mean energy of the middle 80% of its filled states, over all its element's atoms, and its marks are the means around their 10% and 90% points. Its count includes its share of the bonds, so a formally empty shell has one too.", "What a shell has below the lowest energy that is counted, as in the 2s bands of N, O and F, is left out, so its count can be short.", "Energies are from the valence-band top, and states are counted down to −12 eV. A shell may have gaps between its marks, so its centre is a mean and needn't be a level. Weight in a distant band can pull a mark far out, and the centre too.", "The shares of the highest filled and the lowest empty state are means over any states that are degenerate with them. Those within 0.3 eV can differ, since a flatter band nearby can outweigh that state.", "The rest of the states lies in shells that aren't named, such as most elements' outer s, or in no orbital, as between the atoms.", "The remaining notes are on the crystal's structure and ground state.", "In a crystal of molecules, the gap in r²SCAN+rVV10 was typically 35 to 45% narrower than by G₀W₀ in our tests."], "structure": {"cell": {"a": 7.257, "b": 7.378, "c": 9.942, "alpha": 76.73, "beta": 77.93, "gamma": 87.95}, "sites": [["C", "2i", 0.0602, 0.3359, 0.2465], ["C", "2i", 0.0659, 0.986, 0.7409], ["C", "2i", 0.1149, 0.7807, 0.7446], ["C", "2i", 0.1811, 0.0832, 0.8111], ["C", "2i", 0.1844, 0.5782, 0.3229], ["C", "2i", 0.2139, 0.6927, 0.8657], ["C", "2i", 0.2324, 0.9534, 0.5248], ["C", "2i", 0.3276, 0.4849, 0.4049], ["C", "2i", 0.3234, 0.0042, 0.8675], ["C", "2i", 0.3819, 0.8069, 0.8705], ["H", "2i", 0.0852, -0.0033, 0.2257], ["H", "2i", 0.1131, 0.688, 0.3696], ["H", "2i", 0.1464, 0.2276, 0.8103], ["H", "2i", 0.2461, 0.6312, 0.2115], ["H", "2i", 0.2646, 0.4382, 0.5167], ["H", "2i", 0.3922, 0.3671, 0.3648], ["H", "2i", 0.4067, 0.0833, 0.9136], ["H", "2i", 0.4378, 0.5873, 0.3939], ["H", "2i", 0.4327, 0.3312, 0.0344], ["H", "2i", 0.492, 0.8039, 0.7772], ["O", "2i", 0.0285, 0.4508, 0.3319], ["O", "2i", 0.1132, 0.066, 0.5881], ["O", "2i", 0.205, 0.3205, 0.1645], ["O", "2i", 0.2487, 0.7887, 0.6155], ["O", "2i", 0.3129, 0.9902, 0.4037], ["O", "2i", 0.4474, 0.7256, 0.9946], ["F", "2i", 0.0856, 0.6742, 0.9894], ["F", "2i", 0.2688, 0.5174, 0.853]], "relaxed_in": "r²SCAN+rVV10", "starting_structure": "a measured one from the Crystallography Open Database"}, "values": {"filled_shells": {"C 2p": {"electrons_per_atom": 2.5, "centre_eV": -5.04, "lower_mark_eV": -9.4, "upper_mark_eV": -1.2}, "H 1s": {"electrons_per_atom": 0.7, "centre_eV": -4.75, "lower_mark_eV": -9.5, "upper_mark_eV": -1.7}, "O 2p": {"electrons_per_atom": 4.5, "centre_eV": -3.84, "lower_mark_eV": -8.6, "upper_mark_eV": -0.9}, "F 2p": {"electrons_per_atom": 5.3, "centre_eV": -5.14, "lower_mark_eV": -8.7, "upper_mark_eV": -3.0}}, "shares_within_0.3_eV_of_the_valence_band_top_percent": {"C 2p": 46, "O 2p": 44, "H 1s": 4, "F 2p": 3, "the rest": 3}, "shares_within_0.3_eV_of_the_conduction_band_bottom_percent": {"C 2p": 65, "O 2p": 23, "H 1s": 3, "the rest": 9}, "shares_of_the_highest_filled_state_percent": {"O 2p": 49, "C 2p": 41, "F 2p": 4, "H 1s": 3, "the rest": 3}, "shares_of_the_lowest_empty_state_percent": {"C 2p": 70, "O 2p": 16, "H 1s": 4, "the rest": 9}}, "ground_state": {"method": "r²SCAN+rVV10", "program": "our DFT code", "energy_above_hull_meV_per_atom": 267, "magnetic_order": "none"}, "notes_on_the_results": {"notes": ["The remaining notes are on the crystal's structure and ground state.", "Its volume ends 5% smaller than in the measured structure from which it began. The calculation leaves out thermal and zero-point expansion."]}, "run_times": {"this_property": ["Our DFT code, r²SCAN+rVV10 single point with density of states (56 atoms, 48 k-points, 384-point k-mesh for the density of states): 2.4 min on 16 vCPUs (Intel Xeon)."]}}